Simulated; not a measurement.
{"series": "The electrons' wind on atoms that jump 2.77 Å into a vacancy of Pd", "what_changes": "the jumping element", "about": "These values are gathered from the members' own records, and the series may have further members that aren't given here. A pair of members is compared in the methods that have both. The methods disagree on it if two put it in opposite orders, each by more than any stated margin, and it's otherwise too close to tell if one is within that margin. Signs are counted likewise. A percentage is null where the mean size is within the margin. Agreement between methods doesn't show that they're right.", "quantities": [{"quantity": "the wind's coefficient K, in µΩ·cm, for a current along the jump", "methods_and_checks": ["By our own script, with one relaxation time, on Hamiltonians from plane-wave PAW DFT, for a named jump into a vacancy in the bulk. K is the current's work over the whole jump, divided by the jump's length, the charge e and the current density. It's negative where the atom is pushed along the electrons' flow, towards the anode, and K over the metal's resistivity is the wind's part of this jump's effective charge Z*. The field's direct force isn't in it. An element's measured Z* combines all the jumps that carry it through the crystal, and a solute's also has the flow of vacancies around it. This method missed its lab check. Against 14 firmly measured effective charges times resistivities, nearly all in noble or simple metals, the main method had the wrong sign in 1 (sodium, whose cold cell distorted), and erred by a factor of 1.7 on average, with a wrong sign counted as tenfold. Against 14 less certain ones it had the wrong sign in 4, and the factor was 3.3. In transition metals its sign was wrong in 3 of 4. Most measurements include the direct force, and laboratories differ severalfold. We found none for Ru, Mo, Rh, Ir, W or a compound."], "members": [{"member": "Mg"}, {"member": "Al"}, {"member": "Si"}, {"member": "Ti"}, {"member": "V"}, {"member": "Cr"}, {"member": "Mn"}, {"member": "Fe"}, {"member": "Co"}, {"member": "Ni"}, {"member": "Cu"}, {"member": "Zn"}, {"member": "Ga"}, {"member": "Ge"}, {"member": "Zr"}, {"member": "Nb"}, {"member": "Mo"}, {"member": "Ru"}, {"member": "Rh"}, {"member": "Pd"}, {"member": "Ag"}, {"member": "In"}, {"member": "Sn"}, {"member": "Sb"}, {"member": "Hf"}, {"member": "Ta"}, {"member": "W"}, {"member": "Re"}, {"member": "Ir"}, {"member": "Pt"}]}]}